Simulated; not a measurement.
{"formula": "La4Ga3Ge", "space_group": "Pmm2", "property": "orbital make-up of the electronic states", "method": {"name": "r²SCAN, with Löwdin's projections of the states", "program": "our DFT code", "known_error": "In our tests on 61 crystals, our DFT code and VASP agreed within 0.05 eV on a centre and 1 point on a share nine times in ten, but another choice of orbitals often changes a share by 10 to 60% of itself, and typically moves a centre by 0.1 eV, or by 0.3 for an early metal's d and 0.7 for a metal's p."}, "notes": ["Our DFT code projects the states on free atoms' orbitals, made orthogonal by Löwdin's method, and our own script averages over energy, so counts and shares are approximate.", "A shell's centre is the mean energy of the middle 80% of its filled states, over all its element's atoms, and its marks are the means around their 10% and 90% points. Its count includes its share of the bonds, so a formally empty shell has one too.", "Energies are from the Fermi level, and states are counted down to −12 eV, or −17 for La 5d, Ga 4s, Ga 4p, Ge 4s and Ge 4p. A shell may have gaps between its marks, so its centre is a mean and needn't be a level. Weight in a distant band can pull a mark far out, and the centre too.", "Densities of states are of both spins, and are converged to about 5%, except beside narrow peaks and in dips. Those at the Fermi level are averaged over about 0.1 eV, so beside a steep edge they take in its tail.", "The rest of the states lies in shells that aren't named, such as most elements' outer s, or in no orbital, as between the atoms. Most metals' empty p shells aren't projected on, so their neighbours' counts and shares take in part of that weight.", "The d shell of La is wide enough to take in part of the neighbours' states, so its weight in the filled states and at the Fermi level can be too high.", "The f shell of La is empty in the free atom, so its count is mixed in from other states, and its weight in the filled states and at the Fermi level depends much on the projection.", "The remaining notes are on the crystal's structure and ground state.", "r²SCAN can give a metal moments that are too large, or that the real one lacks, and can choose the wrong order."], "caution": "The crystal's structure or ground state is in some doubt; see the notes after the results.", "values": {"filled_shells": {"La 5d": {"electrons_per_atom": 2.1, "centre_eV": -1.47, "lower_mark_eV": -5.7, "upper_mark_eV": -0.2}, "La 4f": {"electrons_per_atom": 0.1, "centre_eV": -1.08, "lower_mark_eV": -3.9, "upper_mark_eV": -0.2}, "Ga 4s": {"electrons_per_atom": 1.1, "centre_eV": -5.8, "lower_mark_eV": -7.9, "upper_mark_eV": -3.1}, "Ga 4p": {"electrons_per_atom": 2.2, "centre_eV": -1.56, "lower_mark_eV": -5.5, "upper_mark_eV": -0.3}, "Ge 4s": {"electrons_per_atom": 1.3, "centre_eV": -8.22, "lower_mark_eV": -9.2, "upper_mark_eV": -4.9}, "Ge 4p": {"electrons_per_atom": 2.9, "centre_eV": -2.09, "lower_mark_eV": -4.9, "upper_mark_eV": -0.9}}, "states_at_the_fermi_level_per_eV_per_atom": 0.62, "mean_states_per_eV_per_atom_in_ranges_from_the_fermi_level": {"−1.5 to 0 eV": 0.9, "−0.3 to 0 eV": 0.78, "0 to 0.3 eV": 0.58, "0 to 1.5 eV": 0.71}, "shares_at_the_fermi_level_percent": {"La 5d": 63, "Ga 4p": 22, "La 4f": 5, "Ge 4p": 3, "Ga 4s": 1, "the rest": 6}, "states_at_the_fermi_level_per_eV_per_atom_of_its_element": {"La 5d": 0.78, "La 4f": 0.06, "Ga 4s": 0.012, "Ga 4p": 0.37, "Ge 4s": 0.008, "Ge 4p": 0.13}}, "structure": {"cell": {"a": 4.216, "b": 4.581, "c": 11.538}, "sites": [["La", "1a", 0, 0, 0], ["La", "1b", 0, 0.5, 0.5025], ["La", "1c", 0.5, 0, 0.2806], ["La", "1d", 0.5, 0.5, 0.7839], ["Ga", "1a", 0, 0, 0.7088], ["Ga", "1b", 0, 0.5, 0.2101], ["Ga", "1c", 0.5, 0, 0.5736], ["Ge", "1d", 0.5, 0.5, 0.0719]], "relaxed_in": "r²SCAN", "starting_structure": "a calculated one from the Alexandria database"}, "ground_state": {"method": "r²SCAN", "program": "our DFT code", "energy_above_hull_meV_per_atom": 15, "magnetic_order": "ferromagnetic", "kind_of_order_is_decided_in_this_method": false}, "notes_on_the_results": {"notes": ["Within 1.5 eV of the Fermi level the density of states, per eV and atom and averaged over about 0.1 eV, is highest (1.14) at −0.50 eV. It stays above half of that from −2.33 to +0.08 eV, which reaches beyond those 1.5 eV. Within 1.5 eV of the Fermi level it is lowest (0.55) at +0.15 eV.", "The remaining notes are on the crystal's structure and ground state.", "The magnetic order is undecided, since the lowest states are too close to rank with confidence."]}, "run_times": {"this_property": ["Our DFT code, r²SCAN single point with density of states (8 atoms, 216 k-points, 1,344-point k-mesh for the density of states, spin-polarised): 5.1 min on 16 vCPUs (AMD EPYC)."]}}